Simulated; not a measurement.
{"formula": "KP4N7", "space_group": "Pnma", "property": "phonon spectrum", "method": {"name": "harmonic phonons by finite displacements in r²SCAN", "program": "The DFT code for the forces and phonopy 4.13 for the interpolation, with our own scripts for the force constants and sums", "known_error": "In our tests of r²SCAN on insulators without moments, the highest optical frequency at Γ, without any longitudinal shift, was typically 1.3% from the measured one (91 crystals) and the entropy at 298 K 1.2% (62), with nine in ten within about 6 and 4%, but one soft polar mode was 30% too low."}, "notes": ["The force constants are from frozen waves at 8 distinct wavevectors, on a superlattice that is at least 9 Å across.", "The LO–TO splitting is from Born charges and ε∞ found by perturbation theory with r²SCAN.", "The optical frequencies at Γ are without the shift of the longitudinal modes.", "On a superlattice under 10 Å across the displacements may be off by 5% or more, since it has few of the long waves on which they rest.", "The sums over the modes are given whether or not the crystal survives to each temperature, and leave out anharmonicity and thermal expansion.", "An instability between the calculated wavevectors could be missed, as could a weak one to a uniform strain.", "The Debye temperature is that of a Debye spectrum with the same mean frequency, and can lie far from the usual one, which rests on the sound waves.", "The dispersion's lines are in the reciprocal axes of the conventional cell, and run from Γ up to the wave that doubles the primitive cell. A point with * is interpolated, which is least sure for the lowest branches, and can make a real mode imaginary. At ζ = 0 the longitudinal modes have their shift for that direction. On a superlattice under 10 Å across, a low mode with * can be off by half or more, as one was in our test of HfVGe. Only the lowest and the highest modes are listed, and … stands for the rest.", "Wavevectors q are in the reciprocal axes of the conventional cell.", "The remaining notes are on the crystal's structure and ground state.", "The gap in r²SCAN is typically 20 to 30% too narrow, by our tests."], "values": {"has_imaginary_modes": false, "highest_frequency_cm-1": 1360, "optical_frequencies_at_gamma_cm-1": [93, 99, 106, 109, 110, 110, 113, 113, 115, 117, 120, 123, 127, 129, 131, 134, 152, 162, 170, 172, 175, 191, 205, 205, 210, 210, 218, 224, 250, 255, 274, 289, 289, 305, 307, 324, 330, 331, 332, 335, 338, 349, 354, 361, 365, 380, 385, 385, 389, 391, 405, 411, 415, 417, 421, 431, 447, 458, 459, 461, 466, 472, 476, 478, 480, 482, 483, 493, 497, 498, 499, 503, 506, 517, 528, 529, 558, 571, 589, 592, 600, 620, 625, 650, 663, 703, 704, 720, 726, 744, 750, 755, 761, 761, 786, 791, 793, 793, 820, 821, 826, 828, 846, 850, 854, 858, 859, 868, 878, 890, 895, 915, 924, 925, 925, 944, 947, 949, 951, 969, 1025, 1176, 1183, 1185, 1188, 1191, 1192, 1197, 1208, 1208, 1221, 1239, 1244, 1252, 1257, 1293, 1313, 1332, 1339, 1340, 1349], "highest_longitudinal_frequency_at_gamma_cm-1": 1360, "frequencies_at_zone_boundary_cm-1": {"q = (0, 1/2, 0)": [66, 66, 67, 67, 104, 104, 104, 104, 110, 110, 111, 111, 112, 112, 124, 124, 126, 126, 145, 145, 155, 155, 186, 186, 186, 186, 204, 204, 223, 223, 244, 244, 272, 272, 289, 289, 303, 303, 315, 315, 325, 325, 336, 336, 340, 340, 379, 379, 383, 383, 392, 392, 405, 405, 424, 424, 430, 430, 432, 432, 449, 449, 462, 462, 468, 468, 481, 481, 485, 485, 495, 495, 495, 495, 511, 511, 527, 527, 560, 560, 580, 580, 591, 591, 622, 622, 659, 659, 702, 702, 733, 733, 743, 743, 757, 757, 771, 771, 785, 785, 814, 814, 820, 820, 851, 851, 853, 853, 859, 859, 864, 864, 893, 893, 925, 925, 936, 936, 948, 948, 948, 948, 993, 993, 1179, 1179, 1190, 1190, 1198, 1198, 1207, 1207, 1229, 1229, 1253, 1253, 1270, 1270, 1320, 1320, 1340, 1340, 1355, 1355], "q = (0, 0, 1/2)": [81, 81, 105, 105, 110, 110, 114, 114, 119, 119, 120, 120, 127, 127, 148, 148, 161, 161, 178, 178, 184, 184, 208, 208, 209, 209, 223, 223, 234, 234, 269, 269, 293, 293, 305, 305, 326, 326, 328, 328, 334, 334, 354, 354, 359, 359, 362, 362, 378, 378, 380, 380, 393, 393, 410, 410, 413, 413, 424, 424, 431, 431, 436, 436, 441, 441, 463, 463, 472, 472, 485, 485, 498, 498, 513, 513, 544, 544, 557, 557, 568, 568, 590, 590, 627, 627, 644, 644, 687, 687, 688, 688, 744, 744, 774, 774, 788, 788, 802, 802, 824, 824, 854, 854, 856, 856, 856, 856, 866, 866, 883, 883, 892, 892, 907, 907, 954, 954, 976, 976, 977, 977, 986, 986, 1182, 1182, 1184, 1184, 1187, 1187, 1205, 1205, 1225, 1225, 1226, 1226, 1281, 1281, 1297, 1297, 1314, 1314, 1322, 1322], "q = (1/2, 0, 1/2)": [84, 84, 105, 105, 111, 111, 114, 114, 117, 117, 119, 119, 140, 140, 141, 141, 147, 147, 182, 182, 189, 189, 216, 216, 224, 224, 228, 228, 268, 268, 270, 270, 270, 270, 270, 270, 319, 319, 332, 332, 335, 335, 342, 342, 356, 356, 375, 375, 376, 376, 378, 378, 387, 387, 398, 398, 413, 413, 424, 424, 440, 440, 451, 451, 456, 456, 459, 459, 466, 466, 474, 474, 504, 504, 508, 508, 548, 548, 555, 555, 586, 586, 611, 611, 614, 614, 618, 618, 697, 697, 703, 703, 726, 726, 768, 768, 790, 790, 802, 802, 826, 826, 852, 852, 862, 862, 865, 865, 866, 866, 876, 876, 897, 897, 898, 898, 962, 962, 968, 968, 968, 968, 995, 995, 1182, 1182, 1184, 1184, 1187, 1187, 1205, 1205, 1226, 1226, 1228, 1228, 1278, 1278, 1296, 1296, 1316, 1316, 1323, 1323], "q = (1/2, 0, 0)": [86, 86, 87, 87, 98, 98, 108, 108, 112, 112, 119, 119, 121, 121, 123, 123, 142, 142, 150, 150, 173, 173, 184, 184, 188, 188, 205, 205, 206, 206, 220, 220, 261, 261, 283, 283, 290, 290, 320, 320, 321, 321, 353, 353, 363, 363, 363, 363, 376, 376, 383, 383, 404, 404, 405, 405, 436, 436, 445, 445, 447, 447, 466, 466, 474, 474, 478, 478, 494, 494, 503, 503, 503, 503, 510, 510, 526, 526, 541, 541, 582, 582, 592, 592, 645, 645, 656, 656, 706, 706, 714, 714, 735, 735, 761, 761, 778, 778, 791, 791, 810, 810, 821, 821, 841, 841, 852, 852, 858, 858, 873, 873, 917, 917, 926, 926, 933, 933, 944, 944, 955, 955, 1026, 1026, 1181, 1181, 1184, 1184, 1192, 1192, 1199, 1199, 1239, 1239, 1240, 1240, 1265, 1265, 1303, 1303, 1343, 1343, 1349, 1349], "q = (1/2, 1/2, 0)": [93, 93, 93, 93, 102, 102, 102, 102, 111, 111, 111, 111, 125, 125, 125, 125, 140, 140, 140, 140, 172, 172, 172, 172, 204, 204, 204, 204, 220, 220, 220, 220, 276, 276, 276, 276, 292, 292, 292, 292, 333, 333, 333, 333, 362, 362, 362, 362, 380, 380, 380, 380, 422, 422, 422, 422, 436, 436, 436, 436, 457, 457, 457, 457, 466, 466, 466, 466, 492, 492, 492, 492, 511, 511, 511, 511, 550, 550, 550, 550, 578, 578, 578, 578, 650, 650, 650, 650, 708, 708, 708, 708, 753, 753, 753, 753, 778, 778, 778, 778, 817, 817, 817, 817, 853, 853, 853, 853, 860, 860, 860, 860, 923, 923, 923, 923, 942, 942, 942, 942, 975, 975, 975, 975, 1184, 1184, 1184, 1184, 1199, 1199, 1199, 1199, 1243, 1243, 1243, 1243, 1289, 1289, 1289, 1289, 1345, 1345, 1345, 1345], "q = (0, 1/2, 1/2)": [99, 99, 103, 103, 105, 105, 115, 115, 118, 118, 122, 122, 144, 144, 148, 148, 155, 155, 171, 171, 180, 180, 187, 187, 222, 222, 224, 224, 251, 251, 261, 261, 290, 290, 299, 299, 309, 309, 327, 327, 349, 349, 357, 357, 360, 360, 364, 364, 377, 377, 385, 385, 394, 394, 394, 394, 418, 418, 425, 425, 431, 431, 437, 437, 455, 455, 461, 461, 472, 472, 478, 478, 502, 502, 510, 510, 549, 549, 559, 559, 570, 570, 572, 572, 634, 634, 650, 650, 680, 680, 693, 693, 763, 763, 764, 764, 779, 779, 783, 783, 842, 842, 854, 854, 859, 859, 860, 860, 866, 866, 872, 872, 896, 896, 904, 904, 962, 962, 967, 967, 978, 978, 984, 984, 1184, 1184, 1185, 1185, 1195, 1195, 1199, 1199, 1224, 1224, 1227, 1227, 1284, 1284, 1288, 1288, 1316, 1316, 1323, 1323], "q = (1/2, 1/2, 1/2)": [99, 99, 99, 99, 112, 112, 112, 112, 118, 118, 118, 118, 148, 148, 148, 148, 160, 160, 160, 160, 191, 191, 191, 191, 233, 233, 233, 233, 265, 265, 265, 265, 283, 283, 283, 283, 303, 303, 303, 303, 352, 352, 352, 352, 369, 369, 369, 369, 376, 376, 376, 376, 382, 382, 382, 382, 425, 425, 425, 425, 451, 451, 451, 451, 458, 458, 458, 458, 468, 468, 468, 468, 502, 502, 502, 502, 555, 555, 555, 555, 586, 586, 586, 586, 628, 628, 628, 628, 697, 697, 697, 697, 752, 752, 752, 752, 785, 785, 785, 785, 848, 848, 848, 848, 862, 862, 862, 862, 875, 875, 875, 875, 894, 894, 894, 894, 964, 964, 964, 964, 982, 982, 982, 982, 1184, 1184, 1184, 1184, 1197, 1197, 1197, 1197, 1227, 1227, 1227, 1227, 1284, 1284, 1284, 1284, 1321, 1321, 1321, 1321]}, "dispersion_cm-1": {"(ζ, 0, 0)": {"ζ = 0": [0, 0, 0, 93, 99, 106, 109, 110, 110, 113, 115, 117, 120, 123, 123, 127, 129, "…", 1313, 1339, 1340, 1349, 1360], "ζ = 1/4*": [43, 47, 72, 95, 100, 107, 108, 110, 111, 114, 114, 119, 121, 124, 128, "…", 1310, 1341, 1342, 1347, 1357], "ζ = 1/2": [86, 86, 87, 87, 98, 98, 108, 108, 112, 112, 119, 119, 121, 121, 123, 123, 142, 142, 150, 150, 173, 173, 184, 184, 188, 188, 205, 205, 206, 206, "…", 1240, 1240, 1265, 1265, 1303, 1303, 1343, 1343, 1349, 1349]}, "(0, ζ, 0)": {"ζ = 0": [0, 0, 0, 93, 99, 106, 109, 109, 110, 113, 113, 115, 117, 120, 123, 127, 129, "…", 1332, 1339, 1340, 1349, 1359], "ζ = 1/4*": [33, 35, 58, 92, 93, 100, 106, 108, 109, 111, 112, 113, 114, 121, 124, "…", 1328, 1339, 1340, 1351, 1358], "ζ = 1/2": [66, 66, 67, 67, 104, 104, 104, 104, 110, 110, 111, 111, 112, 112, 124, 124, 126, 126, 145, 145, 155, 155, 186, 186, 186, 186, 204, 204, 223, 223, 244, 244, "…", 1253, 1253, 1270, 1270, 1320, 1320, 1340, 1340, 1355, 1355]}, "(0, 0, ζ)": {"ζ = 0": [0, 0, 0, 93, 99, 106, 109, 109, 110, 113, 113, 115, 117, 123, 127, 128, 129, "…", 1332, 1335, 1339, 1340, 1349], "ζ = 1/4*": [68, 85, 91, 97, 104, 108, 111, 113, 113, 117, 118, 119, 124, 125, 145, "…", 1315, 1316, 1322, 1329, 1337], "ζ = 1/2": [81, 81, 105, 105, 109, 109, 114, 114, 119, 119, 120, 120, 127, 127, 148, 148, 161, 161, 178, 178, 184, 184, 208, 208, 209, 209, 223, 223, 234, 234, "…", 1226, 1226, 1281, 1281, 1297, 1297, 1314, 1314, 1322, 1322]}}, "density_of_states": {"bin_width_cm-1": 100, "percent_of_modes": [2, 15, 8, 12, 14, 7, 5, 7, 10, 7, 0, 5, 6, 3]}, "mean_frequency_cm-1": 591, "mean_frequency_by_element_cm-1": {"K": 116, "P": 584, "N": 663}, "debye_temperature_of_the_mean_frequency_K": 1134, "widest_gap_cm-1": 145, "branch_groups": [{"branches": 124, "range_cm-1": [0, 1031], "kinetic_energy_percent": {"N": 54, "P": 36}}, {"branches": 20, "range_cm-1": [1176, 1360], "kinetic_energy_percent": {"N": 82, "P": 18}}], "zero_point_energy_meV_per_atom": 109.9, "vibrational_free_energy_meV_per_atom": {"50 K": 110, "100 K": 109, "200 K": 104, "298 K": 93, "600 K": 34, "1000 K": -94}, "vibrational_entropy_J_per_K_mol_atoms": {"50 K": 0.6, "100 K": 2.7, "200 K": 7.7, "298 K": 12.6, "600 K": 24.8, "1000 K": 36.0}, "isochoric_heat_capacity_J_per_K_mol_atoms": {"50 K": 1.7, "100 K": 4.7, "200 K": 10.1, "298 K": 14.1, "600 K": 20.5, "1000 K": 23.1}, "isochoric_specific_heat_at_298_K_J_per_g_K": 0.65, "mean_on_site_force_constant_N_per_m": {"K": 34, "P": 793, "N": 478}, "rms_displacement_along_one_axis_at_298_K_Å": {"K": 0.123, "P": 0.055, "N": 0.075}, "rms_displacement_along_one_axis_at_0_K_Å": {"K": 0.062, "P": 0.037, "N": 0.053}, "rms_displacement_by_axis_at_298_K_Å": {"K": {"a": 0.13, "b": 0.116, "c": 0.123}, "P": {"a": 0.056, "b": 0.055, "c": 0.053}, "N": {"a": 0.078, "b": 0.073, "c": 0.074}}}, "structure": {"cell": {"a": 9.86, "b": 12.261, "c": 4.674}, "sites": [["K", "4c", 0.1522, 0.25, 0.238], ["P", "8d", 0.0883, 0.6307, 0.212], ["P", "8d", 0.1564, 0.0005, 0.7193], ["N", "4c", 0.3664, 0.25, 0.797], ["N", "8d", 0.0617, 0.1035, 0.6807], ["N", "8d", 0.1118, 0.6065, 0.8795], ["N", "8d", 0.199, 0.5424, 0.3821]], "relaxed_in": "r²SCAN", "starting_structure": "a calculated one from the Materials Project"}, "ground_state": {"method": "r²SCAN", "program": "dft", "energy_above_hull_meV_per_atom": 0, "magnetic_order": "none"}, "notes_on_the_results": {"notes": ["The zone's boundary is listed only where a wave doubles the cell. The softest mode there has 45% of its kinetic energy on P, 38% on N and 17% on K, and moves the atoms mostly along c."]}, "run_times": {"this_property": ["r²SCAN single point, 168 runs: from 13 s (48 atoms, 32 k-points) to 43 s (96 atoms, 16 k-points) on 16 vCPUs (AMD EPYC), summing to 82 min.", "r²SCAN DFPT permittivity and Born charges with their ground state (48 atoms, 16 k-points, further k-points of its own for the field's response): 36 s on 16 vCPUs (AMD EPYC).", "phonopy, phonon spectrum and thermal properties from given force constants (48 atoms): 11 s on 4 vCPUs (AMD EPYC).", "phonopy, phonon density of states from given force constants (48 atoms): 3 s on 4 vCPUs (AMD EPYC).", "phonopy, phonon dispersion from given force constants (48 atoms): 3 s on 4 vCPUs (AMD EPYC).", "Together these used 22 vCPU-hours."]}}